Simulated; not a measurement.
{"formula": "RuAgSb6", "space_group": "C2/m", "property": "Mössbauer parameters", "of": {"nucleus": "99Ru"}, "method": {"name": "r²SCAN+rVV10", "program": "dft", "known_error": "In our tests its isomer shifts missed 11 measured ones by 0.06 mm/s on average, of a range of 1.9."}, "notes": ["The parameters are for atoms at rest. Velocities are for the γ ray of 89.4 keV. The coupling is eQVzz, for the excited level's tabulated quadrupole moment Q of +231 mb (Stone, IAEA, INDC(NDS)-0833, 2021).", "The isomer shift is against Ru metal, from the density at the nucleus by a straight line that is fitted to the measured shifts of 11 sites. Four of those are complex ions, which we calculated in salts of our own choice. We haven't compared this nucleus's calculated couplings with measured ones.", "Spin–orbit coupling is left out, which can move the gradients at and beside Sb. In our tests it moved some heavy elements' by next to nothing, and Bi's in Bi₂Se₃ by over half."], "structure": {"cell": {"a": 13.325, "b": 9.392, "c": 9.479, "beta": 134.18}, "sites": [["Ru", "4e", 0.25, 0.25, 0], ["Ag", "4f", 0.25, 0.25, 0.5], ["Sb", "4i", 0.1399, 0, 0.2913], ["Sb", "4i", 0.1694, 0, 0.0173], ["Sb", "8j", 0.0105, 0.3467, 0.856], ["Sb", "8j", 0.1508, 0.1562, 0.6631]], "relaxed_in": "r²SCAN+rVV10", "starting_structure": "a calculated one from the Alexandria database"}, "values": {"sites": {"Ru": {"isomer_shift_mm_per_s": -0.46, "quadrupole_coupling_mm_per_s": 0.21, "Vzz_1e21_V_per_m2": 2.75, "asymmetry": 0.43, "Vzz_axis": "towards a neighbouring Sb"}}}, "ground_state": {"method": "r²SCAN+rVV10", "program": "dft", "energy_above_hull_meV_per_atom": 73, "magnetic_order": "none"}, "notes_on_the_results": {"notes": ["By Löwdin's projections, Ru's d orbitals hold 7.63 electrons, and dxy + dx²−y² − (dxz + dyz)/2 − dz² is +0.05, with z along the axis of Vzz. These counts move charge from anions to cations, so they compare only between sites with like neighbours, and to about 0.03 electron. A positive imbalance makes Vzz more positive, but uneven p orbitals, which aren't counted, often outweigh it."]}, "run_times": {"this_property": ["r²SCAN+rVV10 single point with electric field gradients, 2 runs (16 atoms): 35 s (6×6×6 k-mesh) and 61 s (500 k-points) on 16 vCPUs (Intel Xeon).", "r²SCAN+rVV10 single point (16 atoms, 6×6×6 k-mesh): 68 s on 16 vCPUs (Intel Xeon).", "Together these used 44 vCPU-minutes."]}}